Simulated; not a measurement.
{"series": "Fluorite oxides with 2 La on cation sites, 2 Gd on cation sites and 2 anion vacancies, in a cell of 32 formula units, stress-free", "what_changes": "the host", "about": "These values are gathered from the members' own records, and the series may have further members that aren't given here. A pair of members is compared in the methods that have both. The methods disagree on it if two put it in opposite orders, each by more than any stated margin, and it's otherwise too close to tell if one is within that margin. Signs are counted likewise. A percentage is null where the mean size is within the margin. Agreement between methods doesn't show that they're right.", "quantities": [{"quantity": "the monoclinic (P2₁/c) phase's energy over the polar phase's, in meV per formula unit"}, {"quantity": "the tetragonal (P4₂/nmc) phase's energy over the polar phase's, in meV per formula unit"}, {"quantity": "the polar phase's gap, in eV", "methods_and_checks": ["DFT, from structures that the learned potential PET-MAD proposed. Each semilocal functional has its own relaxations, and any other method is a single point on those of r²SCAN+rVV10. The gap counts a defect's level. The nearest checks against measurements follow. The HSE06 gap, against a film of Hf0.5Zr0.5O2: 6% too high on 1 value (mark 10%). This met our marks."], "members": [{"member": "Hf0.5Zr0.5O2", "r²SCAN+rVV10": 4.19, "r²SCAN": 4.23, "PBEsol": 3.75, "LDA": 3.73, "HSE06": 5.32}, {"member": "HfO2", "r²SCAN+rVV10": 4.34, "r²SCAN": 4.36, "PBEsol": 3.82, "LDA": 3.8, "HSE06": 5.44}, {"member": "ZrO2", "note": "The polar phase isn't kept in LDA. Its own record lists a doubt. The cell that is listed as the polar phase is strongly distorted, and lies 30% of the way to the tetragonal phase.", "r²SCAN+rVV10": 4.1, "r²SCAN": 4.11, "PBEsol": 3.63, "HSE06": 5.2}], "agreement": {"margin": 0.03, "all methods": {"on_each_member's_sign": {"agree": 3, "disagree": 0}, "on_each_pair's_order": {"agree": 3, "disagree": 0}}, "r²SCAN against r²SCAN+rVV10": {"on_each_member's_sign": {"agree": 3, "disagree": 0}, "on_each_pair's_order": {"agree": 3, "disagree": 0}, "mean_difference": 0.0233, "mean_absolute_difference_as_percent_of_the_mean_size": 0.6, "mean_absolute_difference_in_changes_between_members_as_percent_of_their_mean_size": 12.5}, "PBEsol against r²SCAN+rVV10": {"on_each_member's_sign": {"agree": 3, "disagree": 0}, "on_each_pair's_order": {"agree": 3, "disagree": 0}, "mean_difference": -0.477, "mean_absolute_difference_in_changes_between_members_as_percent_of_their_mean_size": 33.3}, "HSE06 against r²SCAN+rVV10": {"on_each_member's_sign": {"agree": 3, "disagree": 0}, "on_each_pair's_order": {"agree": 3, "disagree": 0}, "mean_difference": 1.11, "mean_absolute_difference_as_percent_of_the_mean_size": 26.4, "mean_absolute_difference_in_changes_between_members_as_percent_of_their_mean_size": 12.5}, "LDA against r²SCAN+rVV10": {"on_each_member's_sign": {"agree": 2, "disagree": 0}, "on_each_pair's_order": {"agree": 1, "disagree": 0}, "mean_absolute_difference_as_percent_of_the_mean_size": 11.7, "mean_absolute_difference_in_changes_between_members_as_percent_of_their_mean_size": 53.3}}}, {"quantity": "the barrier to uniform reversal across the cation planes, in meV per formula unit"}, {"quantity": "the barrier on the lowest free path found, in meV per formula unit"}, {"quantity": "the polarisation that reverses across the cation planes, in μC/cm²", "methods_and_checks": ["DFT, from structures that the learned potential PET-MAD proposed. Each semilocal functional has its own relaxations, and any other method is a single point on those of r²SCAN+rVV10. The nearest checks against measurements follow, for r²SCAN+rVV10. The polarisation by the tetragonal route, against spontaneous ones inferred from Y-doped HfO2 films: 12% off on 3 values (mark 20%). This met our marks. That polarisation, against √3 times the remanent one of (111) HfO2 films with Ce, Y or Zr: 2.1 times as large on 5 values (mark 20%); the changes are 46% off; 2 of 2 go the right way. This missed our marks. A remanent value counts only the part of a film that is polar and switches."], "members": [{"member": "Hf0.5Zr0.5O2", "note": "Its own record lists a doubt. In LDA, the reversed state of the route across the cation planes relaxed to a structure nearer to the tetragonal phase.", "r²SCAN+rVV10": 69.4, "r²SCAN": 70.0, "PBEsol": 70.0}, {"member": "HfO2", "r²SCAN+rVV10": 71.2, "r²SCAN": 71.6, "PBEsol": 71.4, "LDA": 72.7}, {"member": "ZrO2", "note": "No value, as the reversed state relaxed to a structure nearer to the tetragonal phase."}], "agreement": {"margin": 0.3, "all methods": {"on_each_member's_sign": {"agree": 2, "disagree": 0}, "on_each_pair's_order": {"agree": 1, "disagree": 0}}, "r²SCAN against r²SCAN+rVV10": {"on_each_member's_sign": {"agree": 2, "disagree": 0}, "on_each_pair's_order": {"agree": 1, "disagree": 0}, "mean_absolute_difference_as_percent_of_the_mean_size": 0.7, "mean_absolute_difference_in_changes_between_members_as_percent_of_their_mean_size": 11.1}, "PBEsol against r²SCAN+rVV10": {"on_each_member's_sign": {"agree": 2, "disagree": 0}, "on_each_pair's_order": {"agree": 1, "disagree": 0}, "mean_difference": 0.4, "mean_absolute_difference_as_percent_of_the_mean_size": 0.6, "mean_absolute_difference_in_changes_between_members_as_percent_of_their_mean_size": 22.2}}}]}